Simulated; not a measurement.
{"formula": "Y5SbAs4", "space_group": "I4/m", "property": "electric field gradients and quadrupole couplings", "method": {"name": "r²SCAN+rVV10", "program": "dft", "known_error": "In our tests on 74 crystals, 83 quadrupole couplings of various elements lay typically 10% from the measured ones, and within 25% four times in five, though small ones can be far off."}, "notes": ["The gradients are for atoms at rest. Vzz is the tensor's principal value of largest size. A coupling is the size of eQVzz/h, for the isotope's tabulated quadrupole moment Q (Stone, IAEA, INDC(NDS)-0833, 2021). A site's number counts its element's sites in the structure's order.", "Spin–orbit coupling is left out, which can move the gradients at and beside Sb. In our tests it moved some heavy elements' by next to nothing, and Bi's in Bi₂Se₃ by over half."], "caution": "Some of these results are doubtful; see the notes after them.", "values": {"sites": {"Y1": {"Vzz_1e21_V_per_m2": -2.11, "asymmetry": 0.0}, "Y2": {"Vzz_1e21_V_per_m2": 0.91, "asymmetry": 0.91}, "Sb": {"Vzz_1e21_V_per_m2": -2.85, "asymmetry": 0.0, "isotope": "121Sb", "quadrupole_coupling_size_MHz": 37.4, "highest_NQR_line_MHz": 11.2}, "As": {"Vzz_1e21_V_per_m2": -1.43, "asymmetry": 0.22, "Vzz_axis": "at right angles to c (towards a neighbouring Y)", "isotope": "75As", "quadrupole_coupling_size_MHz": 10.7, "highest_NQR_line_MHz": 5.4}}}, "structure": {"cell": {"a": 9.296, "c": 5.895}, "sites": [["Y", "2a", 0, 0, 0], ["Y", "8h", 0.1905, 0.3964, 0], ["Sb", "2b", 0, 0, 0.5], ["As", "8h", 0.1025, 0.6999, 0]], "relaxed_in": "r²SCAN+rVV10", "starting_structure": "a calculated one from the Alexandria database"}, "ground_state": {"method": "r²SCAN+rVV10", "program": "dft", "energy_above_hull_meV_per_atom": 26, "magnetic_order": "none"}, "notes_on_the_results": {"notes": ["By Löwdin's projections, As's p orbital along the axis of Vzz holds 1.37 electrons, and the two across it 1.36 each on average. These counts move charge from anions to cations, so they compare only between sites with like neighbours, and to about 0.03 electron. In our tests an imbalance of under 0.2 electron followed the gradient poorly.", "At Y1, Y2 and Sb, a coarser mesh of k-points may change the gradient by up to a quarter, or by 0.04 × 10²¹ V/m² where it is small.", "Where the asymmetry is near 1, Vzz's sign and axis say little."]}, "run_times": {"this_property": ["r²SCAN+rVV10 single point with electric field gradients, 2 runs (10 atoms): 17 s (2,048 k-points) and 18 s (768 k-points) on 16 vCPUs (AMD EPYC).", "r²SCAN+rVV10 single point (10 atoms, 360 k-points): 13 s on 16 vCPUs (AMD EPYC).", "Together these used 13 vCPU-minutes."]}}